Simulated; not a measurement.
{"formula": "HgZnS2", "space_group": "Pmn2_1", "property": "point defect", "of": {"defect": "S on Hg's site"}, "method": {"name": "r²SCAN supercell at one k-point, searched from several starting structures in PBEsol, corrected for its size, and set against HSE06's band edges", "program": "VASP 6.6.1, with our DFT code for the band edges and the permittivity, and pydefect 0.10.1 for the correction"}, "notes": ["Charges from +4 to −2 were calculated, in a supercell of 48 atoms whose images lie 9.6 Å apart. There, at one mean-value k-point, away from Γ, VASP relaxed 28 defect structures with PBEsol, and then, with r²SCAN, the best at each charge that the defect held. A relaxation stops, often at its first step in the second functional, once it is predicted to gain under 4 meV more in the first or 8 meV in the second, and that gain is counted. One that runs out of steps may have up to 50 meV left. The size correction (after Kumagai and Oba) uses a static permittivity of 12.1 to 14.9 by axis."], "caution": "Some of these results are doubtful; see the notes after them.", "values": {"host_band_gap_eV": 1.49, "stable_charges": [2, 1, 0, -2], "further_charges_may_be_stable": true, "transition_levels": [{"charges": "+2/+1", "above_valence_band_eV": 0.26, "below_conduction_band_eV": 1.23}, {"charges": "+1/0", "above_valence_band_eV": 0.57, "below_conduction_band_eV": 0.92}, {"charges": "0/-2", "above_valence_band_eV": 1.22, "below_conduction_band_eV": 0.27}], "formation_energy_with_fermi_level_at_valence_band_top_eV": {"+2": 0.67, "+1": 0.93, "0": 1.49, "-1": 2.77, "-2": 3.94}, "formation_energy_with_fermi_level_in_mid_gap_eV": 1.49, "growth_for_these_energies": {"favours_the_defect": "most", "chemical_potentials_from_elements_at_0_K_eV": {"S": 0.0, "Hg": -0.48}, "in_equilibrium_with": ["the phases into which the crystal would decompose, in its place", "elemental S", "solid HgS from the Materials Project"]}, "opposite_growth": {"chemical_potentials_from_elements_at_0_K_eV": {"S": -0.48, "Hg": 0.0}, "in_equilibrium_with": ["the phases into which the crystal would decompose, in its place", "elemental Hg", "solid HgS from the Materials Project"], "adds_to_formation_energy_eV": 0.96}, "unpaired_electrons": {"+2": 0, "+1": 1, "0": 0, "-2": 0}, "capture_of_a_carrier": {"charge_before": 1, "captures": "electron", "zero_phonon_line_eV": 0.92, "relaxation_energy_eV": 0.49, "mean_phonon_energy_meV": 23, "huang_rhys_factor": 21.3, "classical_barrier_to_nonradiative_capture_eV": 0.09, "emission_peak_if_radiative_eV": 0.43, "emission_width_at_300_K_eV": 0.39}}, "structure": {"cell": {"a": 3.957, "b": 7.012, "c": 6.495}, "sites": [["Hg", "2a", 0, 0.1002, 0], ["Zn", "2a", 0, 0.4212, 0.4962], ["S", "2a", 0, 0.1066, 0.6062], ["S", "2a", 0, 0.4409, 0.1331]], "relaxed_in": "r²SCAN", "starting_structure": "a calculated one from the Alexandria database"}, "ground_state": {"method": "r²SCAN", "program": "our DFT code", "energy_above_hull_meV_per_atom": 39, "magnetic_order": "none"}, "notes_on_the_results": {"notes": ["Aligned by the mean electrostatic potential, HSE06's valence-band top lies 0.37 eV below r²SCAN's, and its conduction-band bottom 0.24 eV above r²SCAN's, whose gap is 0.89 eV with the supercell's settings. These values leave out spin–orbit coupling, which hardly changes the ground state's gap. Unless it is said below, a deep level stays put while those edges move, so its depth changes by that edge's shift.", "The level (0/−2) takes more than one electron at once, but there the charge −1 lies 0.05 eV higher, so near that a negative U isn't shown.", "At a charge of +2, it has 3 S at 2.08 to 2.12 Å, where Hg had 4 S at 2.55 Å (of which 1 S is now 3.12 Å away), and lies 0.5 Å off the site. At a charge of +1, with one unpaired electron and 65% of the atoms' spin on two S, it has 2 S at 2.05 Å, where Hg had 4 S at 2.55 Å (of which 2 S are now 2.83 to 3.12 Å away), and lies 0.7 Å off the site. At a charge of 0, it has 3 S at 2.14 to 2.75 Å, where Hg had 4 S at 2.55 Å (of which 1 S is now 3.46 Å away), and lies 1.0 Å off the site. At a charge of −2, it has 1 S at 2.05 Å and 1 Zn at 2.27 Å, where Hg had 4 S at 2.55 Å (of which 3 S are now 3.22 to 3.81 Å away), and lies 1.8 Å off the site, and one S atom has moved 0.9 Å away from the defect's site.", "These energies put the crystal 39 meV per atom above its competing phases of other formulas, so it is taken as level with them, which narrows the chemical potentials' range or fixes them.", "At a charge of +1 the defect can capture an electron from the conduction-band bottom, which frees 0.92 eV. The atoms then move, by 7.1 amu^½ Å in mass-weighted distance, and give 0.49 eV to phonons, so the emission peaks at 0.43 eV. Of that relaxation, 0.12 eV is the correction for the cell's size, mostly for the ions' polarisation beyond it. The motion and its forces are only those within the cell. By the forces that set off that motion, the phonons' mean energy is 23 meV, and so the Huang–Rhys factor is 21. That makes the band 0.25 eV wide at half its height in the cold, and 0.39 eV at 300 K. The two states' parabolas cross 0.09 eV up, which is the classical barrier to capture without light. Any error in HSE06's gap passes into these energies. Stiff modes rule the phonons' mean energy, so the Huang–Rhys factor is a lower bound. In our tests in GaN, this method's emission peaks were 0.15 to 0.9 eV too low.", "That near the valence-band top, and at so high a charge, (+2/+1) may not lie in the gap at all, given the error of the correction for the cell's size. That near the conduction-band bottom, and at so high a charge, (0/−2) may not lie in the gap at all, given the error of the correction for the cell's size.", "The level (+2/+1) lies inside r²SCAN's own valence band, and would leave the gap if it moved with that edge to HSE06's. Only the nearest neighbours are listed, so longer bonds may be left out.", "The remaining notes are on the crystal's structure and ground state.", "Another structure of this formula, one built by analogy in space group P-4m2, lies 5 meV per atom below the crystal.", "Without spin–orbit coupling, a narrow gap in r²SCAN of a compound of Sb, Te, Hg or Tl can be too wide as well as too narrow."], "on_the_method": {"known_error": "This sort of defect wasn't checked systematically, but donors' levels deeper than 0.1 eV were 0.4 eV from measured ones on average, and anion vacancies' 0.6 eV; formation energies were 0.5 eV off for Schottky and Frenkel pairs, nearly all in halides, and a like calculation of neutral oxygen vacancies was 0.8 eV off."}}, "run_times": {"this_property": ["Our DFT code, r²SCAN single point (8 atoms, 54 k-points): 9 s on 4 vCPUs (Intel Xeon).", "Our DFT code, HSE06 single point (8 atoms, 108 k-points): 96 s on 16 vCPUs (Intel Xeon).", "Our DFT code, r²SCAN single point with band energies (8 atoms, 108 k-points, bands at 4 k-points): 12 s on 4 vCPUs (Intel Xeon).", "Our DFT code, r²SCAN DFPT Γ-point phonons, permittivity and Born charges with their ground state (8 atoms, 128 k-points, further k-points of its own for the field's response): 47 s on 16 vCPUs (Intel Xeon).", "pydefect, finite-size charge corrections, 27 runs: 2 s each on 4 vCPUs (Intel Xeon), summing to 54 s.", "Its runs, timed or not, include those on the perfect crystal, and any on an element, but not those behind its hull of competing phases."]}}